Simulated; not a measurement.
{"formula": "CsRbTl2Br4", "space_group": "P2/m", "property": "spin–orbit splittings at the band edges", "method": {"name": "r²SCAN with spin–orbit coupling", "program": "dft", "known_error": "In our tests on 11 semiconductors with no atom heavier than tellurium, r²SCAN's split-off energies were typically 5% under the measured ones (in Carrier and Wei, arXiv:cond-mat/0403409), while its gaps are usually too narrow, and its spin splittings have had only one test against measurement (Sakano et al., arXiv:1205.3005)."}, "notes": ["The bands, and so the gap, were made self-consistent with spin–orbit coupling, with no atom moved.", "The crystal has an inversion, which with time reversal keeps every level twofold, so no band's spins are split.", "Coordinates of k are in the reciprocal axes of the conventional cell.", "The remaining notes are on the crystal's structure and ground state.", "Without spin–orbit coupling, the gap in r²SCAN+rVV10 of a halide of Tl or Pb is typically about 10% too narrow.", "With spin–orbit coupling a gap in r²SCAN+rVV10 is usually too narrow, so it needn't be nearer the real one than the gap without."], "structure": {"cell": {"a": 8.328, "b": 4.825, "c": 8.38, "beta": 109.5}, "sites": [["Cs", "1a", 0, 0, 0], ["Rb", "1f", 0, 0.5, 0.5], ["Tl", "1e", 0.5, 0.5, 0], ["Tl", "1g", 0.5, 0, 0.5], ["Br", "2m", 0.2628, 0, 0.7476], ["Br", "2n", 0.2685, 0.5, 0.263]], "relaxed_in": "r²SCAN+rVV10", "starting_structure": "a calculated one from the Alexandria database"}, "values": {"r²SCAN_gap_without_the_coupling_eV": 3.45, "r²SCAN_gap_with_the_coupling_eV": 3.22, "valence_top_at": "zone-boundary point k = (0, 0.5, 0.5)", "conduction_bottom_at": "zone-boundary point k = (0.5, 0, 0)", "valence_spin_splitting_meV": 0, "valence_spin_splitting_coefficient_α_eV_Å": 0, "conduction_spin_splitting_meV": 0, "conduction_spin_splitting_coefficient_α_eV_Å": 0}, "ground_state": {"method": "r²SCAN+rVV10", "program": "dft", "energy_above_hull_meV_per_atom": 40, "magnetic_order": "none"}, "notes_on_the_results": {"notes": ["Without the coupling, neither edge is a threefold level that lies clear of the other bands, so no split-off energy is given."]}, "run_times": {"this_property": ["r²SCAN single point, 2 runs (8 atoms): 10 s (32 k-points) and 14 s (120 k-points) on 4 vCPUs (Intel Xeon).", "r²SCAN single point with band energies (8 atoms, 32 k-points, bands at 96 k-points): 8 s on 16 vCPUs (Intel Xeon).", "r²SCAN single point with band energies (8 atoms, 32 k-points, bands at 62 k-points): 17 s on 4 vCPUs (Intel Xeon).", "r²SCAN+SOC single point with band energies (8 atoms, 32 k-points, with a search for the band edges over many further k-points): 6 s on 16 vCPUs (AMD EPYC).", "Together these used 6.5 vCPU-minutes."]}}